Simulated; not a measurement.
{"conductor": "CuAl2 (θ phase)", "boundary": "(101)[010] symmetric tilt boundary", "disorientation_deg": 77, "guest": "Ta in place of Al", "series": ["The resistance that guests add to the (101)[010] symmetric tilt boundary of CuAl2 (θ phase)", "The resistance that Ta adds to conductors' grain boundaries"], "method": "Landauer transmission at zero bias between two semi-infinite perfect crystals, from plane-wave PAW DFT in our DFT code, in r²SCAN, PBEsol and LAK (the meta-GGA of Lebeda, Aschebrock and Kümmel), all on one structure. The junction's potential comes from a slab of 81 atoms, with about 15 Å or more of each crystal, k-points that span 38 Å or more, a Gaussian smearing of 0.1 eV and no search for lower electronic states. Each crystal's potential comes from a bulk run of its own. The plane waves fade out smoothly around 450 eV in r²SCAN, 360 eV in PBEsol and 570 eV in LAK. The conductance per area, G, is averaged over the electrons' energies at 300 K, with the atoms at rest, and is summed over 1,496 inequivalent k-points in r²SCAN, which the program refined. With G₁ and G₂ the perfect crystals' ballistic conductances, the specific resistance is 1/G − (1/G₁ + 1/G₂)/2, a formula that takes the arriving electrons' directions to be randomised. 1 fΩ m² is 10⁻¹⁵ Ω m². Those sizes and methods are of the cell with 4.34 guests per nm². The clean boundary has the same cutoffs, in its own repeat.", "structure_found_by": "The clean boundary is flat, ordered and at 0 K. 2,770 trials on interatomic potentials, ranked by the learned potential PET-MAD, proposed its forms, at the crystal's own composition. r²SCAN relaxed the best in a periodic bicrystal, whose boundaries are about 13 Å apart, and this is the lowest that ended soundly, or the simplest that ties with it. It was then set between two perfect crystals at r²SCAN's lattice, which were held at the offset of that bicrystal's grains, and r²SCAN relaxed the 21 Å between them again, in a slab with about 7 Å or more of each. At 1.08 guests per nm², a learned potential proposed the guest's sites, r²SCAN relaxed 9 of them, and the lowest sound one was taken. Each denser cell starts from that site in a smaller repeat, with no new search, so it needn't be the lowest form at its coverage, and whether it would form wasn't calculated. Every cell was relaxed as a bicrystal with guests at one of its two boundaries, whose grains could part and slide, and then between perfect crystals as the clean one was. The guests are an ordered array, and not a random one. The dilute guest had no moment over 0.1 μB, so no cell has spin.", "tests": "On 15 ordered grain boundaries in 11 conductors, 25 Å of each crystal in the slab changed the resistance by at most 0.5%. Relaxing a region about 10 Å thicker around each of those boundaries changed its resistance by at most 2%. As a second code, SIESTA with TBtrans repeated 200 of our smaller ordered boundaries in PBEsol, on the same structures and by the same formula. Of those, 95 had a guest, and 183 were drawn at random. It gave no result on 2 more. Our DFT code's whole resistance differed from SIESTA's by a median 1.3%, and by at most 20%. In seven null tests, in which the guest was the host's own atom in a shaken supercell, the resistance came within 1.5% of the clean boundary's, and our margin for a real change is twice that. Without the refined run, what the guests add in the main method moved by a median 0.2% of the clean boundary's resistance, and by at most 3%, in 51 cells of 19 cases. A null test at copper's coherent twin was then 3.6% off, so without that run the margin is 7% at a boundary that reflects under a tenth.", "lab_check": "We found no usable measurement of what a known amount of an impurity adds to a boundary's resistance. On elemental metals' clean boundaries this method missed its lab check, as in earlier studies, since real polycrystals resisted up to several times as much.", "the_dilute_site": {"about": "In r²SCAN, PBEsol and RPBE, on r²SCAN's structures, scaled to each method's lattice, at a fixed length and at 0 K. A negative energy favours the boundary over the guest's lowest such site in the bulk. In 20 tests, twice the area moved such an energy by about 0.04 eV on average (3 to 6% of the mean size), and by 0.2 eV at most. The lab check above isn't of these energies.", "sort": "in place of Al", "distance_from_the_boundary's_plane_A": 1.42, "segregation_energy_eV": {"r²SCAN": -0.14, "PBEsol": -0.09, "RPBE": -0.13}}, "by_coverage": [{"guests_per_nm2": 1.08, "guests'_spacing_along_their_rows_and_between_those_A": [9.8, 9.5], "doubts": ["Some of these results are doubtful; see the notes after them."], "results": {"r²SCAN": {"specific_resistance_fOhm_m2": 0.824, "conductance_per_fOhm_m2": 0.5412, "perfect_crystal's_ballistic_conductance_per_fOhm_m2": 0.977, "percent_of_channels_reflected": 44.6, "program's_estimate_of_the_k_sum's_error_in_the_conductance_percent": 0.9}, "PBEsol": {"specific_resistance_fOhm_m2": 0.773, "conductance_per_fOhm_m2": 0.5681, "perfect_crystal's_ballistic_conductance_per_fOhm_m2": 1.01, "percent_of_channels_reflected": 43.9, "program's_estimate_of_the_k_sum's_error_in_the_conductance_percent": 0.8}, "LAK": {"specific_resistance_fOhm_m2": 0.84, "conductance_per_fOhm_m2": 0.5306, "perfect_crystal's_ballistic_conductance_per_fOhm_m2": 0.957, "percent_of_channels_reflected": 44.6, "program's_estimate_of_the_k_sum's_error_in_the_conductance_percent": 0.8}}, "clean_boundary's_specific_resistance_fOhm_m2": {"r²SCAN": 0.669, "PBEsol": 0.637, "LAK": 0.677}, "added_resistance_fOhm_m2": {"r²SCAN": 0.156, "PBEsol": 0.135, "LAK": 0.163}, "added_as_percent_of_the_clean": {"r²SCAN": 23, "PBEsol": 21, "LAK": 24}, "agreement": "All 3 methods with a value have it raise the resistance, by 21% to 24%.", "in_r²SCAN": {"guest's_neighbours_within_1.25_times_its_shortest_bonds_A": {"Al": [2.72, 2.81, 2.82, 2.86, 2.88, 2.98, 2.99, 2.99, 3.14], "Cu": [2.78, 2.86, 2.86, 2.88]}, "widening_over_the_clean_boundary_A": 0.02, "grains'_slide_from_the_start_A": 0.04, "largest_change_in_a_distance_under_3.5_A_from_the_start_A": 0.04, "guest's_Bader_charge_e": "left out, as the program doubted its basins"}, "notes_on_the_results": {"doubts": ["In r²SCAN and PBEsol and LAK this cell or the clean one lacks the second, refined self-consistent run, so their difference is less sure."]}}, {"guests_per_nm2": 4.34, "guests'_spacing_along_their_rows_and_between_those_A": [4.9, 4.7], "doubts": ["Some of these results are doubtful; see the notes after them."], "results": {"r²SCAN": {"specific_resistance_fOhm_m2": 1.42, "conductance_per_fOhm_m2": 0.4094, "perfect_crystal's_ballistic_conductance_per_fOhm_m2": 0.977, "percent_of_channels_reflected": 58.1, "program's_estimate_of_the_k_sum's_error_in_the_conductance_percent": 0.7}, "PBEsol": {"specific_resistance_fOhm_m2": 1.32, "conductance_per_fOhm_m2": 0.4338, "perfect_crystal's_ballistic_conductance_per_fOhm_m2": 1.01, "percent_of_channels_reflected": 57.1, "program's_estimate_of_the_k_sum's_error_in_the_conductance_percent": 0.7}, "LAK": {"specific_resistance_fOhm_m2": 1.45, "conductance_per_fOhm_m2": 0.4016, "perfect_crystal's_ballistic_conductance_per_fOhm_m2": 0.957, "percent_of_channels_reflected": 58.0, "program's_estimate_of_the_k_sum's_error_in_the_conductance_percent": 0.7}}, "clean_boundary's_specific_resistance_fOhm_m2": {"r²SCAN": 0.669, "PBEsol": 0.637, "LAK": 0.677}, "added_resistance_fOhm_m2": {"r²SCAN": 0.75, "PBEsol": 0.679, "LAK": 0.769}, "added_as_percent_of_the_clean": {"r²SCAN": 112, "PBEsol": 106, "LAK": 114}, "agreement": "All 3 methods with a value have it raise the resistance, by 106% to 114%.", "in_r²SCAN": {"guest's_neighbours_within_1.25_times_its_shortest_bonds_A": {"Cu": [2.75, 2.76, 2.8, 2.86], "Al": [2.78, 2.8, 2.82, 2.84, 2.86, 2.96, 3.02, 3.02, 3.16]}, "widening_over_the_clean_boundary_A": 0.02, "grains'_slide_from_the_start_A": 0.27, "largest_change_in_a_distance_under_3.5_A_from_the_start_A": 0.31, "guest's_Bader_charge_e": "left out, as the program doubted its basins"}, "notes_on_the_results": {"doubts": ["In r²SCAN and PBEsol and LAK this cell or the clean one lacks the second, refined self-consistent run, so their difference is less sure."]}}], "the_boundary": {"about": "In r²SCAN, for the clean boundary in the periodic bicrystal. A bond joins unlike atoms within 3.2 Å. An atom is disturbed if its neighbours lie, as a root mean square, over a tenth of the shortest bond from their places in either grain. So small an energy is sensitive to the k-points. ", "lattice_constants_A": [6.001, 6.001, 4.8], "energy_J_m2": 0.232, "excess_volume_A3_per_A2": 0.16, "repeat's_area_A2": 23.1, "the_boundary's_plane_is": "a mirror", "disturbed_atoms_per_nm2": 13.0, "net_bonds_missing_per_nm2": 0.0, "shortest_distances_A": {"bicrystal": {"Al–Al": 2.66, "Al–Cu": 2.4, "Cu–Cu": 2.41}, "bulk": {"Al–Al": 2.7, "Al–Cu": 2.56, "Cu–Cu": 2.4}}}, "structure_at_4.34_guests_per_nm2": {"guest's_place_among_the_atoms_between_counted_from_0": 14, "repeat_in_the_plane_A": [[3.0007, 3.8423, 0.0], [-3.0007, 3.8423, 0.0]], "lower_crystal": {"fills_the_heights_below_A": 2.899, "vectors_A": [[3.0007, 3.8423, 0.0], [-3.0007, 3.8423, 0.0], [0.0, 2.9978, 3.7484]], "atoms_A": [["Cu", 3.009, 5.435, 3.836], ["Cu", 3.009, 6.934, 5.71], ["Al", 6.966, 3.94, 3.496], ["Al", 2.054, 4.588, 6.05], ["Al", 3.965, 3.089, 4.176], ["Al", 5.054, 5.439, 5.37]]}, "atoms_between_A": [["Al", 0.972, 3.938, 3.49], ["Cu", 0.019, 1.589, 3.832], ["Al", -2.018, 3.095, 4.175], ["Al", -0.933, 5.428, 5.36], ["Cu", 0.034, 3.079, 5.704], ["Al", 2.08, 4.576, 6.062], ["Al", -2.014, 3.076, 7.251], ["Cu", 0.026, 4.585, 7.559], ["Al", 0.956, 2.204, 7.918], ["Al", 1.983, 4.562, 9.257], ["Cu", 0.007, 6.081, 9.455], ["Al", -0.951, 3.708, 9.758], ["Al", 0.903, 2.198, 10.929], ["Cu", -2.905, 3.726, 11.377], ["Ta", 0.513, 4.849, 11.878], ["Al", 1.863, 2.772, 13.299], ["Cu", -0.186, 1.3, 13.363], ["Al", -1.301, 3.468, 13.461], ["Al", 0.743, 4.978, 14.823], ["Cu", -0.107, 7.415, 15.329], ["Al", 0.814, 2.018, 15.663], ["Al", -1.08, 3.505, 16.788], ["Cu", -0.114, 5.835, 17.113], ["Al", 1.899, 4.356, 17.472], ["Al", 0.836, 2.008, 18.65], ["Cu", -0.134, 4.353, 18.995], ["Al", -2.162, 2.845, 19.33], ["Al", 1.922, 4.349, 20.511], ["Cu", -0.12, 2.856, 20.856], ["Al", -1.073, 5.208, 21.201], ["Al", -2.172, 2.865, 22.379], ["Cu", -0.13, 1.365, 22.725], ["Al", 0.827, 3.708, 23.07]], "upper_crystal": {"fills_the_heights_above_A": 23.657, "vectors_A": [[-3.0007, -3.8423, 0.0], [3.0007, -3.8423, 0.0], [0.0, -2.9978, 3.7484]], "atoms_A": [["Cu", 5.868, 2.865, 20.846], ["Cu", 5.868, 1.366, 22.72], ["Al", 1.912, 4.361, 20.506], ["Al", 6.824, 3.713, 23.06], ["Al", 4.913, 5.212, 21.186], ["Al", 3.823, 2.862, 22.38]]}}, "run_times": ["r²SCAN relaxation between two leads, in our DFT code (57 atoms): 10 s on one H200.", "r²SCAN relaxation of a bicrystal and its third vector, in our DFT code (168 atoms): 90 s on 32 vCPUs (AMD EPYC).", "r²SCAN relaxation of a bicrystal and its third vector, in our DFT code (168 atoms): 11 s on one H200.", "r²SCAN relaxation between two leads, in our DFT code (228 atoms): 24 s on one H100.", "r²SCAN transmission in our DFT code, 2 runs (81 to 324 atoms): 70 to 312 s each on one H100.", "PBEsol transmission in our DFT code, 2 runs (81 to 324 atoms): 63 to 264 s each on one H100.", "LAK transmission in our DFT code, 2 runs (81 to 324 atoms): 84 to 514 s each on one H100.", "r²SCAN transmission in our DFT code (81 atoms): 820 s on 32 vCPUs (Intel Xeon).", "PBEsol transmission in our DFT code (81 atoms): 2,052 s on 32 vCPUs (Intel Xeon).", "LAK transmission in our DFT code (81 atoms): 1,171 s on 32 vCPUs (AMD EPYC).", "r²SCAN relaxation of a bicrystal and its third vector, in our DFT code, 2 runs (42 atoms): 17 to 44 s each on 16 vCPUs (AMD EPYC).", "r²SCAN relaxation between two leads, in our DFT code (57 atoms): 104 s on 32 vCPUs (Intel Xeon)."]}